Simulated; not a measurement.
{"formula": "Cs3RbH4", "space_group": "I4/mmm", "property": "effective masses", "method": {"name": "r²SCAN+rVV10 without spin–orbit coupling or phonons, as the bare bands' conductivity masses, averaged over each edge's carriers at 300 K", "program": "The DFT code and BoltzTraP2 26.3.1", "known_error": "In our tests against HSE06 with spin–orbit coupling, r²SCAN's mean masses were 8% off for the electrons of 12 semiconductors and 13% off for the holes of nine, which were mostly too light."}, "notes": ["A carrier's mass is the harmonic mean over directions.", "The distance to the next band is the least at one k-point, among the states within 0.1 eV of the edge.", "Coordinates of k are in the reciprocal axes of the conventional cell.", "The remaining notes are on the crystal's structure and ground state.", "The gap in r²SCAN+rVV10 is typically 20 to 30% too narrow, by our tests."], "structure": {"cell": {"a": 6.217, "c": 12.435}, "sites": [["Cs", "2a", 0, 0, 0], ["Cs", "4d", 0, 0.5, 0.25], ["Rb", "2b", 0, 0, 0.5], ["H", "4c", 0, 0.5, 0], ["H", "4e", 0, 0, 0.2613]], "relaxed_in": "r²SCAN+rVV10", "starting_structure": "a calculated one from the Alexandria database"}, "values": {"electron_mass_mₑ": 0.52, "electron_masses_by_direction_mₑ": {"in the ab plane": 0.54, "along c": 0.5}, "electron_density_of_states_mass_mₑ": 0.83, "effective_density_of_conduction_states_at_300_K_per_cm3": 1.9e+19, "conduction_bottom_at": "zone-boundary point k = (0.5, 0.5, 0)", "distance_to_the_next_conduction_band_eV": 0.33, "hole_mass_mₑ": 0.84, "hole_masses_by_direction_mₑ": {"in the ab plane": 0.76, "along c": 1.0}, "hole_density_of_states_mass_mₑ": 1.3, "effective_density_of_valence_states_at_300_K_per_cm3": 3.7e+19, "valence_top_at": "zone-boundary point k = (0.5, 0.5, 0)", "distance_to_the_next_valence_band_eV": 0.05}, "ground_state": {"method": "r²SCAN+rVV10", "program": "dft", "energy_above_hull_meV_per_atom": 11, "magnetic_order": "none"}, "run_times": {"this_property": ["r²SCAN+rVV10 single point with band energies (8 atoms, 36 k-points, bands at 30 k-points): 9 s on 4 vCPUs (AMD EPYC).", "r²SCAN+rVV10 single point with band energies, 4 runs (8 atoms, 36 k-points): from 4 s (bands at 100 k-points) to 7 s (bands at 320 k-points) on 16 vCPUs (AMD EPYC), summing to 22 s.", "BoltzTraP2, band interpolation and Boltzmann transport (8 atoms, 6 bands, 234 irreducible k-points): 4 s on 4 vCPUs (Intel Xeon).", "Together these used 6.7 vCPU-minutes."]}}